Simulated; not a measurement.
{"property": "formation energy and charge levels of a defect in a 2D semiconductor or insulator", "host": "monolayer h-BN (honeycomb)", "formula": "BN", "defect": "Be on a site of B", "symbol": "Be_B", "series": ["Atoms on a site of B, in monolayer h-BN, with what is put in changing", "Monolayers with Be on the site of a cation, with the host changing"], "method": "Plane-wave PAW DFT in our DFT code, on a free-standing monolayer that repeats only in its plane, with no symmetry and no vibrations. r²SCAN+rVV10 made 60 rough relaxations in a cell of 50 sites at one k-point, from different sites, remade bonds, random moves and net spins, and from the lowest neutral shapes among 120 relaxations in the learned potential PET-MAD and in another. r²SCAN+rVV10 relaxed the lowest few at each charge in the main cell of 162 sites at Γ, and HSE06, which has no dispersion here, relaxed the lowest few of those, and each charge's shape at the next. r²SCAN+rVV10 also tried HSE06's lowest. rev-vdW-DF2 relaxed only r²SCAN+rVV10's lowest, or failing that HSE06's. Each of these three functionals has its own lattice, which is held. Forces were brought under 0.025 eV/Å. The charges from −2 to +2 were tried. The screened hybrid is a single point on HSE06's structure. It is r²SCAN with a share of exact exchange that follows the sheet's calculated screening, from 18% at short range to 100% at long range. Spin–orbit coupling is only in the values that name it, which are single points with any moment along the normal. Each listed charge's lowest state in the main cell was tested by our DFT code's search for lower electronic states. A charged cell is corrected to a lone defect by our own form of the dielectric-slab correction (after Komsa and others, Phys. Rev. X 4, 031044), with r²SCAN+rVV10's static polarisabilities and the far atoms' potentials.", "lab_check_and_known_error": "This kind missed its lab check for levels, sites and ionisation energies, and passed it for the type of doping. The levels were measured by tunnelling in Mo and W dichalcogenides on substrates, while these sheets are free, and are themselves uncertain by 0.1 to 0.35 eV. With spin–orbit shifts added, HSE06's one-electron levels missed 21 measured depths by 0.30 eV on average (14% of the gap, against a mark of 10%), mostly by being shallower, and ordered 87% of clearly different pairs rightly. Its charge transition levels missed 12 by 0.29 eV (15%), the screened hybrid's by 0.27 (14%), and both ordered only 55% rightly. HSE06 had the measured type of doping in 24 of 26 cases, and the site, shape or spin in 10 of 14, some of them measured on thicker crystals, and two hosts' ionisation energies missed by 3% on average. Before doubtful measurements were set aside those were 25 of 29, 10 of 15 and, for three hosts, 6%. No formation energy was checked against a measurement. In r²SCAN+rVV10, and mostly in Mo and W dichalcogenides, a cell about twice as large moved formation energies and levels by 0.02 eV on average (under 1% of the mean energy or gap), though a shallow carrier's can move by 0.2. In that functional VASP repeated 49 formation energies to 0.02 eV on average (0.7% of their mean size), and 99 levels to under 0.01 eV (0.3% of the gap). In 59 cases from across this kind, a search with three times the starts found an HSE06 state that was over 0.1 eV lower (4% of a typical gap) at 10 of 195 charges, by up to 0.85 eV, though at none in a Mo or W dichalcogenide.", "definitions": "A defect counts as named while its guests stay near their sites and no other atom leaves its own by most of a bond. Other defects of the same atoms, such as swaps, weren't searched in full. Charge transition levels are thermodynamic, between the lowest shapes and spins found at each charge, and include the weakly screened energy of charging a sheet in vacuum. Of the band gaps, only the screened hybrid's and G₀W₀'s have that energy too, so a level just beyond another method's edge (a negative depth) can be inside a free sheet's gap. The screened hybrid's depths can be a few tenths of an eV too large, as its gap is mostly wider than G₀W₀'s and lacks spin–orbit coupling. A substrate or a dielectric would narrow the gap, and make donors and acceptors shallower. A carrier spreads over the cell if its mean weight on the outer half of the atoms is over 60% of that on all. A charge that is only such a carrier isn't counted, and a method that doesn't hold a charge has no value for its levels. A defect that is positive at mid-gap acts as a donor, and one that is negative as an acceptor, while a neutral one may still be a deep trap. There two charges are given where a level lies within 0.1 eV, and a neutral defect's spread carrier counts as given up. The screening length is 2π times the in-plane polarisability. One-electron levels are Kohn–Sham eigenvalues above that method's valence band, aligned by the far atoms with no charge correction. They're among the ten bands on either side of the last filled one, less those that spread over the cell. Without spin or spin–orbit coupling each holds two electrons. HSE06's solid reservoirs have r²SCAN+rVV10's cells, which are scaled to its own minimum unless they hold layers, chains or molecules. In a limit that is rich in one of the host's elements, the monolayer sets the other's, and no further compound is considered. A method in which the monolayer is unstable against its elements has no such limits. Heights count from the bent sheet, and nearest atoms are in Å from the defect's middle, with z along the normal. Moments are Hirshfeld's. A small v is a vacancy.", "notes": ["The bottom of this sheet's conduction band is a weakly bound state near the vacuum level, so depths from it are less sure.", "Be_B(-1) bends or strains the whole cell, so its energy depends on the cell's size.", "At the charge +2, HSE06 didn't hold a further hole at the defect.", "At the charge -2, r²SCAN+rVV10 didn't hold a further electron at the defect."], "host_values": {"lattice_constants_Å": {"HSE06": [2.495], "r²SCAN+rVV10": [2.499], "rev-vdW-DF2": [2.509]}, "bonds_in_HSE06_Å": {"B–N": [1.44]}, "band_gap_eV": {"HSE06": 5.67, "screened hybrid": 7.72, "r²SCAN+rVV10": 5.21, "rev-vdW-DF2": 4.36, "r²SCAN+rVV10 with spin–orbit coupling": 5.21, "G₀W₀ from r²SCAN, on HSE06's structure": 7.34}, "valence_band_from_the_vacuum_eV": {"HSE06": -6.57, "screened hybrid": -7.85, "r²SCAN+rVV10": -6.04, "rev-vdW-DF2": -5.97, "r²SCAN+rVV10 with spin–orbit coupling": -6.04}, "static_screening_length_in_r²SCAN+rVV10_Å": 8.6, "formation_energy_eV_per_formula_unit": {"HSE06": -2.67, "r²SCAN+rVV10": -2.69, "rev-vdW-DF2": -2.55}}, "formation_energy_when_neutral_eV": {"caution": "Some of these results are doubtful; see the notes after them.", "from hcp Be and α-B": {"HSE06": 3.97, "r²SCAN+rVV10": 3.53, "rev-vdW-DF2": 3.23}, "on the two limits": "They are lower bounds, since a guest's own compounds with the host's elements may form first, which can raise them by several eV.", "B-rich, with Be from hcp Be": {"HSE06": 3.97, "r²SCAN+rVV10": 3.53, "rev-vdW-DF2": 3.23}, "N-rich, with Be from hcp Be": {"HSE06": 1.3, "r²SCAN+rVV10": 0.84, "rev-vdW-DF2": 0.68}, "notes_on_the_results": {"caution": ["The defect bends or strains the whole cell, so its energies depend on the cell's size, and a substrate would change them."]}}, "charge_with_the_Fermi_level_at_mid_gap": {"HSE06": "-1", "screened hybrid": "-1", "r²SCAN+rVV10": "-1", "rev-vdW-DF2": "-1"}, "charges_stable_within_the_gap": {"HSE06": [0, -1], "screened hybrid": [1, 0, -1]}, "charge_transition_levels": [{"transition": "(+1/0)", "caution": "Some of these results are doubtful; see the notes after them.", "from_the_vacuum_eV": {"HSE06": -7.0, "screened hybrid": -7.48, "r²SCAN+rVV10": -6.49, "rev-vdW-DF2": -6.45, "r²SCAN+rVV10 with spin–orbit coupling": -6.49}, "above_the_valence_band_eV": {"HSE06": -0.43, "screened hybrid": 0.37, "r²SCAN+rVV10": -0.45, "rev-vdW-DF2": -0.48, "r²SCAN+rVV10 with spin–orbit coupling": -0.45}, "below_the_conduction_band_eV": {"HSE06": 6.1, "screened hybrid": 7.35, "r²SCAN+rVV10": 5.66, "rev-vdW-DF2": 4.84, "r²SCAN+rVV10 with spin–orbit coupling": 5.66}, "notes_on_the_results": {"caution": ["The defect overlaps its images, so this value depends on the cell's size. In r²SCAN+rVV10 it moves by -0.16 eV from Γ to the zone's boundary."]}}, {"transition": "(0/-1)", "from_the_vacuum_eV": {"HSE06": -5.29, "screened hybrid": -5.46, "r²SCAN+rVV10": -4.97, "rev-vdW-DF2": -4.96, "r²SCAN+rVV10 with spin–orbit coupling": -4.97}, "above_the_valence_band_eV": {"HSE06": 1.28, "screened hybrid": 2.39, "r²SCAN+rVV10": 1.07, "rev-vdW-DF2": 1.02, "r²SCAN+rVV10 with spin–orbit coupling": 1.07}, "below_the_conduction_band_eV": {"HSE06": 4.39, "screened hybrid": 5.33, "r²SCAN+rVV10": 4.13, "rev-vdW-DF2": 3.35, "r²SCAN+rVV10 with spin–orbit coupling": 4.13}}], "agreement_of_the_methods": "HSE06, r²SCAN+rVV10 and rev-vdW-DF2 agree on the sign of the formation energy from the elements, and span 0.74 eV, or 19% of the largest. HSE06, screened hybrid, r²SCAN+rVV10 and rev-vdW-DF2 agree on its charge at mid-gap. From the vacuum, the 4 functionals' (+1/0) levels span 1.03 eV, or 18% of HSE06's gap. From the vacuum, the 4 functionals' (0/-1) levels span 0.50 eV, or 9% of HSE06's gap.", "states": [{"charge": 1, "method": "HSE06", "net_spin_μB": 2, "structure": "One Be lies 0.30 Å along the normal from a site of B, with 3 N at 1.56 Å. The sheet bends by 0.5 Å across the cell.", "largest_moments_μB": ["N 0.26", "N 0.26", "N 0.26", "N 0.05", "N 0.05", "N 0.05"], "Bader_charges_e": ["Be +1.69"], "one_electron_levels_in_the_gap_eV": {"HSE06": ["0.29 (×2): down, empty, 84% on N, 14% on B"], "r²SCAN+rVV10 with spin–orbit coupling": ["0.18 (×2): empty"]}, "charge_correction_eV": 0.79, "nearest_atoms": ["Be 0.00 0.00 0.77", "N 0.00 1.55 0.58", "N 1.34 -0.77 0.58", "N -1.34 -0.77 0.58", "B -1.26 2.20 0.41", "B 1.28 -2.19 0.41", "B 2.54 -0.01 0.41", "B 1.26 2.20 0.41", "B -2.54 -0.01 0.41", "B -1.28 -2.19 0.41", "N 2.50 1.45 0.37", "N -2.50 1.45 0.37", "N 0.00 -2.89 0.37"]}, {"charge": 0, "method": "HSE06", "net_spin_μB": 1, "structure": "One Be lies 0.27 Å along the normal from a site of B, with 3 N at 1.54 (×2) and 1.59 Å. The sheet bends by 0.6 Å across the cell.", "largest_moments_μB": ["N 0.42"], "Bader_charges_e": ["Be +1.70"], "one_electron_levels_in_the_gap_eV": {"HSE06": ["0.09: up, filled, 88% on N, 12% on B", "0.01: down, filled, 85% on N, 11% on B", "0.19: down, filled, 86% on N, 13% on B", "0.64: down, empty, 81% on N, 17% on B"], "r²SCAN+rVV10 with spin–orbit coupling": ["0.02: filled", "0.15: filled", "0.26: filled", "0.29: empty"]}, "nearest_atoms": ["Be 0.00 0.00 0.78", "N 1.35 -0.74 0.67", "N -1.35 -0.74 0.67", "N 0.00 1.57 0.56", "B 1.28 -2.14 0.51", "B -1.28 -2.14 0.51", "B 2.53 0.00 0.48", "B -2.52 0.00 0.46", "B -1.28 2.23 0.40", "B 1.28 2.23 0.40", "N 0.00 -2.86 0.48", "N -2.50 1.48 0.39", "N 2.51 1.48 0.40"]}, {"charge": -1, "method": "HSE06", "net_spin_μB": 0, "structure": "One Be lies 0.18 Å along the normal from a site of B, with 3 N at 1.55 Å. The sheet bends by 0.6 Å across the cell.", "Bader_charges_e": ["Be +1.70"], "one_electron_levels_in_the_gap_eV": {"HSE06": ["0.46: filled, 83% on N, 11% on B, 5% on Be", "0.65 (×2): filled, 82% on N, 17% on B"], "r²SCAN+rVV10 with spin–orbit coupling": ["0.00 (×4): filled", "0.46 (×2): filled", "0.64 (×4): filled"]}, "charge_correction_eV": 0.89, "nearest_atoms": ["Be 0.00 0.00 0.73", "N 0.00 1.55 0.66", "N 1.34 -0.78 0.66", "N -1.35 -0.78 0.66", "B -1.24 2.19 0.51", "B 1.28 -2.17 0.51", "B 2.52 -0.02 0.51", "B 1.24 2.19 0.51", "B -2.52 -0.02 0.52", "B -1.28 -2.17 0.51", "N 2.50 1.45 0.47", "N -2.50 1.45 0.48", "N 0.00 -2.89 0.48"]}], "run_times": ["r²SCAN+rVV10 single point in our DFT code (50 atoms): 9 s on 4 vCPUs (AMD EPYC).", "r²SCAN+rVV10 rough relaxations of the search, up to eight in turn, in our DFT code, 14 runs (50 atoms): 34 to 5,230 s each on 4 vCPUs (AMD EPYC, Intel Xeon).", "relaxations with a learned potential, and not DFT (50 atoms): 9 s on one shared H100.", "relaxations with the learned potential PET-MAD, and not DFT (50 atoms): 177 s on 16 vCPUs (AMD EPYC).", "r²SCAN+rVV10 single point in our DFT code, 5 runs (162 atoms): 28 to 221 s each on 16 vCPUs (AMD EPYC, Intel Xeon).", "r²SCAN+rVV10 relaxation in our DFT code, 6 runs (162 atoms): 111 to 2,063 s each on 16 vCPUs (AMD EPYC, Intel Xeon).", "HSE06 single point in our DFT code (162 atoms): 16 s on one H200.", "HSE06 relaxation in our DFT code, 8 runs (162 atoms): 13 to 50 s each on one H200.", "HSE06 search for a lower electronic state in our DFT code, 3 runs (162 atoms): 25 to 29 s each on one H200.", "r²SCAN+rVV10 search for a lower electronic state in our DFT code, 3 runs (162 atoms): 132 to 211 s each on 16 vCPUs (Intel Xeon).", "screened hybrid single point in our DFT code (162 atoms): 33 s on one H200.", "screened hybrid single point with a search for a lower electronic state in our DFT code, 3 runs (162 atoms): 37 to 97 s each on one H200.", "rev-vdW-DF2 single point in our DFT code (162 atoms): 27 s on 16 vCPUs (AMD EPYC).", "rev-vdW-DF2 relaxation with a search for a lower electronic state in our DFT code, 3 runs (162 atoms): 59 to 269 s each on 16 vCPUs (AMD EPYC).", "r²SCAN+rVV10 spin–orbit single point in our DFT code (162 atoms): 14 s on one H200.", "r²SCAN+rVV10 spin–orbit single point with a search for a lower electronic state in our DFT code, 3 runs (162 atoms): 11 to 24 s each on one H200."]}